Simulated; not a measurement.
{"formula": "Ag2CdGeTe2Se2", "space_group": "C2", "property": "infrared spectrum", "method": {"name": "r²SCAN+rVV10, from the harmonic vibrations at Γ and the Born charges, with the response to a field in r²SCAN", "program": "dft", "known_error": "In our tests of r²SCAN on 200 measured infrared and Raman lines of 41 crystals, half of the frequencies were within 1.6% and nine in ten within 7%, soft ones worst, but no intensity was compared with a measurement."}, "notes": ["By symmetry, the optical modes are 10A + 11B, seen in both Raman and infrared spectra.", "Only a few kinds of bond are examined in naming a mode's motion, so it may also stretch others.", "The lines are at their harmonic, transverse frequencies. Stability away from Γ wasn't calculated. Intensities are areas, averaged over directions and for a mole of the formula as it's written. A relative one has the largest as 100. Brackets give the direction of the field that is absorbed. Only the main shares of the kinetic energy are given.", "The remaining notes are on the crystal's structure and ground state.", "The ground state's two gaps alone don't show whether spin–orbit coupling has inverted the bands.", "r²SCAN+rVV10 puts Cu's and Ag's filled d levels too high, so such a compound's gap is typically 0.6 to 1.1 eV too narrow, and can close.", "With spin–orbit coupling a gap in r²SCAN+rVV10 is usually too narrow, unless the bands are inverted, so it needn't be nearer the real one than the gap without."], "caution": "Some of these results are doubtful; see the notes after them.", "structure": {"cell": {"a": 13.625, "b": 6.096, "c": 6.067, "beta": 115.02}, "sites": [["Ag", "4c", 0.2481, 0, 0.2837], ["Cd", "2a", 0, 0.5347, 0], ["Ge", "2b", 0, 0.0522, 0.5], ["Te", "4c", 0.1307, 0.7986, 0.8459], ["Se", "4c", 0.114, 0.2608, 0.3693]], "relaxed_in": "r²SCAN+rVV10", "starting_structure": "a calculated one from the Open Quantum Materials Database"}, "values": {"infrared_active_lines": 21, "strongest_line_cm-1": 260, "its_intensity_km_per_mol": 211, "total_intensity_km_per_mol": 1034, "highest_polar_longitudinal_frequency_cm-1": 270, "lines": [{"frequency_cm-1": 25, "symmetry": "B (⊥ b)", "relative_intensity": 0, "raman_active": true, "kinetic_energy": "Ag 33%, Cd 28%, Te 25%"}, {"frequency_cm-1": 26, "symmetry": "A (∥ b)", "relative_intensity": 0, "raman_active": true, "kinetic_energy": "Ag 45%, Te 26%, Cd 20%"}, {"frequency_cm-1": 35, "symmetry": "A (∥ b)", "relative_intensity": 0, "raman_active": true, "kinetic_energy": "Ag 62%, Se 23%"}, {"frequency_cm-1": 55, "symmetry": "B (⊥ b)", "relative_intensity": 2, "raman_active": true, "kinetic_energy": "Ag 59%, Te 16%"}, {"frequency_cm-1": 57, "symmetry": "A (∥ b)", "relative_intensity": 1, "raman_active": true, "kinetic_energy": "Ag 62%, Te 19%"}, {"frequency_cm-1": 59, "symmetry": "B (⊥ b)", "relative_intensity": 0, "raman_active": true, "kinetic_energy": "Cd 50%, Ge 16%, Se 16%"}, {"frequency_cm-1": 106, "symmetry": "B (⊥ b)", "relative_intensity": 8, "raman_active": true, "kinetic_energy": "Ag 60%, Te 28%"}, {"frequency_cm-1": 114, "symmetry": "A (∥ b)", "relative_intensity": 25, "raman_active": true, "kinetic_energy": "Ag 36%, Cd 29%, Te 24%"}, {"frequency_cm-1": 120, "symmetry": "B (⊥ b)", "relative_intensity": 43, "raman_active": true, "kinetic_energy": "Ag 38%, Cd 30%, Se 15%"}, {"frequency_cm-1": 130, "symmetry": "A (∥ b)", "relative_intensity": 19, "raman_active": true, "kinetic_energy": "Te 74%"}, {"frequency_cm-1": 133, "symmetry": "B (⊥ b)", "relative_intensity": 2, "raman_active": true, "kinetic_energy": "Te 63%, Se 23%"}, {"frequency_cm-1": 141, "symmetry": "A (∥ b)", "relative_intensity": 2, "raman_active": true, "kinetic_energy": "Te 57%, Ag 29%"}, {"frequency_cm-1": 147, "symmetry": "B (⊥ b)", "relative_intensity": 12, "raman_active": true, "kinetic_energy": "Te 42%, Cd 31%, Se 20%"}, {"frequency_cm-1": 152, "symmetry": "B (⊥ b)", "relative_intensity": 19, "raman_active": true, "kinetic_energy": "Se 54%, Ag 27%"}, {"frequency_cm-1": 163, "symmetry": "A (∥ b)", "relative_intensity": 14, "raman_active": true, "kinetic_energy": "Se 47%, Te 39%"}, {"frequency_cm-1": 168, "symmetry": "A (∥ b)", "relative_intensity": 23, "raman_active": true, "kinetic_energy": "Se 80%"}, {"frequency_cm-1": 171, "symmetry": "B (⊥ b)", "relative_intensity": 34, "raman_active": true, "kinetic_energy": "Se 68%, Cd 16%"}, {"frequency_cm-1": 178, "symmetry": "A (∥ b)", "relative_intensity": 3, "raman_active": true, "kinetic_energy": "Se 62%, Ag 28%"}, {"frequency_cm-1": 219, "symmetry": "B (⊥ b)", "relative_intensity": 82, "raman_active": true, "kinetic_energy": "Ge 71%, Te 22%"}, {"frequency_cm-1": 234, "symmetry": "A (∥ b)", "relative_intensity": 97, "raman_active": true, "kinetic_energy": "Ge 58%, Se 37%", "motion": "stretches Ge–Se"}, {"frequency_cm-1": 260, "symmetry": "B (⊥ b)", "relative_intensity": 100, "raman_active": true, "kinetic_energy": "Ge 61%, Se 37%", "motion": "stretches Ge–Se"}]}, "ground_state": {"method": "r²SCAN+rVV10", "program": "dft", "energy_above_hull_meV_per_atom": 34, "magnetic_order": "none"}, "notes_on_the_results": {"notes": ["The second strongest line, at 234 cm⁻¹, is 97% as strong as the strongest, so a small error could make them change places.", "The Born charges, as means over directions and each element's atoms, are 1.18 for Ag, 2.44 for Cd, 2.60 for Ge, −1.51 for Te and −2.19 for Se. A line's dipole needn't follow from the mean Born charges, since their principal values run from 1.78 to 2.82 for Cd, from −2.24 to −0.80 for Te and from −3.27 to −1.37 for Se.", "Spin–orbit coupling may invert the bands, and these values, which leave it out, could then be far off."]}, "run_times": {"this_property": ["r²SCAN+rVV10 finite-difference Γ-point phonons with their ground state (8 atoms, 180 k-points): 2.5 min on 16 vCPUs (AMD EPYC).", "r²SCAN DFPT permittivity and Born charges with their ground state (8 atoms, 180 k-points, further k-points of its own for the field's response): 3.5 min on 16 vCPUs (AMD EPYC).", "Together these used 95 vCPU-minutes."]}}